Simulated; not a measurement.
{"formula": "CaNi2", "space_group": "Fd-3m", "property": "electron–phonon coupling and superconductivity", "method": {"name": "An attempt at harmonic phonons and their coupling to the electrons by linear response in r²SCAN, without spin–orbit coupling, and then at the isotropic Eliashberg equations, with an assumed μ* of 0.13, the conventional value (arXiv:cond-mat/9604124), which we take at the phonons' root mean square energy", "program": "dft", "known_error": "In our tests on 39 superconductors it gave 0.3 to 5.5 times the measured transition temperature, and typically 1.3 times, on 20 its λ was typically 1.5 times the value inferred from experiment, and a few metals that hardly superconduct, or don't, got transitions of up to 12 K."}, "caution": "Some of these results are doubtful; see the notes after them.", "values": {"electron_phonon_coupling_lambda": null, "superconducting_temperature_K": null}, "structure": {"origin_choice": 2, "cell": {"a": 7.12}, "sites": [["Ca", "8a", 0.125, 0.125, 0.125], ["Ni", "16d", 0.5, 0.5, 0.5]], "relaxed_in": "r²SCAN", "starting_structure": "a calculated one from the Materials Project"}, "measured": ["The measured Sommerfeld coefficient is 18 mJ/K² per mole of formula units, by relaxation calorimetry, on a single crystal (Jesche et al., arXiv:1204.6355, 2012).", "A measured coefficient includes the enhancement of the electrons' mass by phonons and by spin fluctuations."], "ground_state": {"method": "r²SCAN", "program": "dft", "energy_above_hull_meV_per_atom": 0, "magnetic_order": "ferromagnetic", "kind_of_order_is_decided_in_this_method": false}, "notes_on_the_results": {"notes": ["No value is given. The ground state has moments, which a run in PBEsol didn't keep, and this calculation is of the crystal without them.", "The run's numbers follow all the same. They may be far off.", "The DFT code relaxed the crystal again in r²SCAN, where its volume is 0.2% smaller. Linear response gave its harmonic phonons and their coupling to the electrons, on a mesh that stands for a supercell 12 Å wide. The electrons' smearing of 0.4 eV, with which the phonons were calculated, can hide a weak charge-density wave. For the sums over the Fermi surface, the phonons and their coupling were interpolated onto a much denser mesh.", "Coupling: λ = 0.23, with 1.10 states per eV per atom at r²SCAN's Fermi level. The density of states is averaged over much less than 0.1 eV, and a mean over that range differs from it. The phonons that couple have a logarithmic mean of 18.2 meV and a root mean square of 19.5 meV, so λ⟨ω²⟩ = 89 meV². That product goes inversely as the mass of the atoms that move, so it weighs light atoms most, and compares the strength of scattering only between crystals of like masses. The highest phonon is 32.1 meV.", "Phonons under 19.4 meV give half of λ. By wavevector, the 42% of the zone that couples most strongly gives half. The three lowest of the 18 branches give 22%. By the atoms that move, Ca gives 0.06 and Ni gives 0.18.", "Transition: the isotropic Eliashberg equations give none down to 0.1 K with an assumed repulsion of μ* = 0.13, or even 0.10.", "The coupling makes the electrons 1 + λ = 1.23 times as heavy, and with that their heat capacity over the temperature is γ = 9.60 mJ/(mol K²) per formula unit. The bands alone give a plasma energy of E = 3.3 eV and a Fermi speed of v = 0.24 × 10⁶ m/s, in the mean over directions. With no isotropic transition, no gap, penetration depth or coherence length is given.", "With an eighth of the points on the mesh for the Fermi surface, λ comes out within 1%. The full mesh's density of states is within 3% of the converged one. The phonons' own mesh wasn't refined. At q = (0.5, 0.5, 0.5) in the reciprocal axes of the cell that is given, where a distortion would double the primitive cell, the phonons are merely interpolated, so an instability there could be missed.", "The Fermi level lies on a narrow peak, where the density of states is 36% above its mean over about 0.2 eV either way. The smeared phonons don't feel that peak, and scattering would wash it out, so λ may be too high.", "The remaining notes are on the crystal's structure and ground state.", "The magnetic order is undecided, since the lowest states are too close to rank with confidence. DFT often gives a metal weak moments that the real one lacks, so this one's may not be real."]}, "run_times": {"this_property": ["r²SCAN single point, 2 runs (6 atoms): 4 s (5×5×5 k-mesh) and 6 s (1,024 k-points) on 4 vCPUs (Intel Xeon).", "r²SCAN relaxation (6 atoms, 432 k-points, 5 steps): 7 s on 4 vCPUs (Intel Xeon).", "r²SCAN DFPT electron–phonon coupling with its ground state, Boltzmann resistivity and Eliashberg equations (6 atoms, 432 k-points, 16-point q-mesh, 8,192-point fine k- and q-mesh): 16 min on 16 vCPUs (Intel Xeon).", "Together these used 4.3 vCPU-hours."]}}